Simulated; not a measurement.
{"formula": "Mg2ZrFe9", "space_group": "R-3m", "property": "relaxed structure and formation energy", "method": {"name": "r²SCAN", "program": "dft", "known_error": "On magnetic metals in our tests, it missed measured formation enthalpies by 0.08 eV per atom and volumes by 2% on average. Its competing phases and elements may have used any of our builds. Put on one zero, their energies agreed within 0.13 meV per atom in nine of ten, but about one magnetic run in fifty ended in another state."}, "notes": ["A learned potential took the relaxation's first steps, and DFT finished it. No distortion of lower symmetry was looked for, except any that an order of spins or orbitals brings, so the crystal may be unstable against one.", "The hull is built from a list of measured and predicted phases of these elements, in the same method. Most of those were relaxed by a learned potential and then loosely by DFT, which in a few left the potential's cell as it was.", "In our tests the cohesive energies of 22 transition metals missed by 0.4 eV per atom on average, and a compound carries its elements' errors in proportion.", "The states at the Fermi level are averaged over about 0.1 eV.", "A label such as Fe1 counts that element's sites, in the structure's order.", "The formation energy is relative to hcp Mg, ω-Zr (lower in r²SCAN than its usual form) and ferromagnetic bcc Fe.", "Our list of phases has no other structure of this formula, so none was compared.", "r²SCAN puts the magnetic metals Cr, Fe and Co too low in energy beside many of their compounds, so one that has been made can seem unstable, most of all where that element is among its competing phases. In our tests, the formation energies of CoSb, Co₂P, Zr₂Co, HfCo₂, FeGe, FeSi and Cr₃Si lay about 0.1 to 0.2 eV per atom above measured ones, but those of Pt's alloys with Cr or Fe (CrPt₃, FePt, FePt₃ and Fe₃Pt) lay about as far below.", "r²SCAN can give a metal moments that are too large, or that the real one lacks, and can choose the wrong order."], "values": {"formation_energy_eV_per_atom": 0.07, "energy_above_hull_meV_per_atom": 127, "cohesive_energy_eV_per_atom": 4.19, "band_gap_eV": 0.0, "states_at_fermi_level_per_eV_per_atom": 0.62, "unenhanced_sommerfeld_coefficient_mJ_per_K2_per_mol_of_atoms": 1.47, "density_g_per_cm3": 6.31, "volume_Å3_per_atom": 14.09, "magnetic_order": "ferrimagnetic", "kind_of_order_is_decided_in_this_method": true, "net_moment_μB_per_formula_unit": 21.2, "dimensions_of_bonding": 3, "is_polar": false, "nearest_neighbours_Å": {"Fe–Fe": 2.44, "Mg–Fe": 2.86, "Zr–Fe": 2.86}, "neighbours": {"Mg": "12 Fe (6 at 2.86 and 6 at 2.91 Å), 3 Mg at 3.06 Å and 1 Zr at 3.43 Å", "Zr": "18 Fe (6 at 2.86 and 12 at 3.18 Å) and 2 Mg at 3.43 Å", "Fe1": "6 Fe at 2.44 Å and 6 Mg at 2.91 Å [icosahedron]", "Fe2": "9 Fe (3 at 2.45, 3 at 2.46 and 3 at 2.86 Å) and 3 Zr at 2.86 Å", "Fe3": "7 Fe at 2.44 to 2.48 Å, 3 Mg (2 at 2.86 and 1 at 2.91 Å) and 2 Zr at 3.18 Å [icosahedron]"}, "lowest_mixture_of_other_formulas": [{"formula": "ZrFe5", "space_group": "F-43m", "share_of_atoms": 0.5, "formation_energy_eV_per_atom": -0.113, "structure_is_by_analogy": true}, {"formula": "Fe", "share_of_atoms": 0.333}, {"formula": "Mg", "share_of_atoms": 0.167}], "energy_above_that_mixture_meV_per_atom": 127}, "structure": {"cell": {"a": 4.949, "c": 23.915}, "sites": [["Mg", "6c", 0, 0, 0.1435], ["Zr", "3a", 0, 0, 0], ["Fe", "3b", 0, 0, 0.5], ["Fe", "6c", 0, 0, 0.333], ["Fe", "18h", 0.1669, 0.8331, 0.2497]], "relaxed_in": "r²SCAN", "before_relaxation": {"source": "a calculated one from the Alexandria database", "space_group": "R-3m", "cell": {"a": 4.87, "c": 23.559}, "sites": [["Mg", "6c", 0, 0, 0.143], ["Zr", "3a", 0, 0, 0], ["Fe", "3b", 0, 0, 0.5], ["Fe", "6c", 0, 0, 0.3343], ["Fe", "18h", 0.1648, 0.8352, 0.2489]]}}, "run_times": {"relaxation_and_ground_state": ["The learned potential PET-OMat, first guess at the structure, which DFT may not use (12 atoms): 12 s on 4 vCPUs (AMD EPYC).", "r²SCAN single point, 2 runs (12 atoms, spin-polarised): 43 s (64 k-points) and 73 s (256 k-points, light settings) on 4 vCPUs (Intel Xeon).", "r²SCAN relaxation, 3 runs (spin-polarised): from 18 s (24 atoms, 128 k-points, 5 steps) to 29 s (12 atoms, 256 k-points, 10 steps) on 16 vCPUs, summing to 72 s.", "r²SCAN single point, 8 runs (12 atoms, 256 k-points, light settings): from 20 s to 64 s (spin-polarised) on 4 vCPUs (Intel Xeon), summing to 5.3 min.", "r²SCAN single point, 10 runs (spin-polarised): from 7 s (12 atoms, 500 k-points) to 47 s (24 atoms, 392 k-points) on 16 vCPUs, summing to 3.0 min.", "r²SCAN single point with band energies (12 atoms, 784 k-points, bands at 150 k-points, spin-polarised): 51 s on 16 vCPUs (Intel Xeon).", "Together these used 1.8 vCPU-hours."]}}